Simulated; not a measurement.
{"formula": "Mg3AgAu2", "space_group": "P4/mmm", "property": "relaxed structure and formation energy", "method": {"name": "r²SCAN", "program": "dft", "known_error": "On alloys and other crystals with few anions or none in our tests, it missed measured formation enthalpies by 0.05 eV per atom and volumes by 1.5% on average. Its competing phases and elements may have used any of our builds. Put on one zero, their energies agreed within 0.13 meV per atom in nine of ten, but about one magnetic run in fifty ended in another state."}, "notes": ["A learned potential took the relaxation's first steps, and DFT finished it. No distortion of lower symmetry was looked for, except any that an order of spins or orbitals brings, so the crystal may be unstable against one.", "The values with spin–orbit coupling rest on a further run, with no atom moved. All the others leave it out.", "The hull is built from a list of measured and predicted phases of these elements, in the same method. Most of those were relaxed by a learned potential and then loosely by DFT, which in a few left the potential's cell as it was.", "In our tests the cohesive energies of 22 transition metals missed by 0.4 eV per atom on average, and a compound carries its elements' errors in proportion.", "The states at the Fermi level are averaged over about 0.1 eV.", "A label such as Mg1 counts that element's sites, in the structure's order.", "The formation energy is relative to hcp Mg, fcc Ag and fcc Au."], "structure": {"cell": {"a": 3.286, "c": 9.816}, "sites": [["Mg", "1a", 0, 0, 0], ["Mg", "2g", 0, 0, 0.3278], ["Ag", "1d", 0.5, 0.5, 0.5], ["Au", "2h", 0.5, 0.5, 0.1657]], "relaxed_in": "r²SCAN", "before_relaxation": {"source": "a calculated one from the Alexandria database", "space_group": "P4/mmm", "cell": {"a": 3.381, "c": 9.54}, "sites": [["Mg", "1a", 0, 0, 0], ["Mg", "2g", 0, 0, 0.3282], ["Ag", "1d", 0.5, 0.5, 0.5], ["Au", "2h", 0.5, 0.5, 0.1668]]}}, "values": {"formation_energy_eV_per_atom": -0.482, "energy_above_hull_meV_per_atom": 11, "cohesive_energy_eV_per_atom": 2.96, "band_gap_eV": 0.0, "states_at_fermi_level_per_eV_per_atom": 0.28, "unenhanced_sommerfeld_coefficient_mJ_per_K2_per_mol_of_atoms": 0.65, "density_g_per_cm3": 9.01, "volume_Å3_per_atom": 17.66, "magnetic_order": "none", "formation_energy_with_spin_orbit_eV_per_atom": -0.488, "band_gap_with_spin_orbit_eV": 0.0, "states_at_fermi_level_with_spin_orbit_per_eV_per_atom": 0.27, "dimensions_of_bonding": 3, "is_polar": false, "nearest_neighbours_Å": {"Mg–Au": 2.82, "Mg–Ag": 2.87}, "neighbours": {"Mg1": "8 Au at 2.84 Å and 6 Mg (2 at 3.22 and 4 at 3.29 Å)", "Mg2": "4 Au at 2.82 Å, 4 Ag at 2.87 Å and 6 Mg (1 at 3.22, 4 at 3.29 and 1 at 3.38 Å)", "Ag": "8 Mg at 2.87 Å, 2 Au at 3.28 Å and 4 Ag at 3.29 Å", "Au": "8 Mg (4 at 2.82 and 4 at 2.84 Å), 5 Au (1 at 3.25 and 4 at 3.29 Å) and 1 Ag at 3.28 Å"}, "lowest_mixture_of_other_formulas": [{"formula": "Mg2AgAu", "space_group": "Fm-3m", "share_of_atoms": 0.667, "formation_energy_eV_per_atom": -0.433, "structure_is_from": "the Materials Project"}, {"formula": "MgAu", "space_group": "Pm-3m", "share_of_atoms": 0.333, "formation_energy_eV_per_atom": -0.61, "structure_is_from": "the Materials Project"}], "energy_above_that_mixture_meV_per_atom": 10}, "notes_on_the_results": {"notes": ["The crystal lies 11 meV per atom above another structure of this formula, one from Alexandria in space group P-3m1. That structure has a formation energy of −0.493 eV per atom and 17.6 Å³ per atom, and is listed with 12 atoms in its primitive cell. On its own mesh of k-points, that structure's gap is zero in r²SCAN.", "No lower state came from starting with parallel spins."]}, "run_times": {"relaxation_and_ground_state": ["The learned potential PET-MAD, first guess at the structure, which DFT may not use (6 atoms): 17 s on 4 vCPUs (AMD EPYC).", "r²SCAN single point, 5 runs (6 atoms): from 6 s (100 k-points, spin-polarised) to 12 s (864 k-points) on 4 vCPUs (AMD EPYC), summing to 43 s.", "r²SCAN relaxation (6 atoms, 384 k-points, 4 steps): 12 s on 4 vCPUs (AMD EPYC).", "r²SCAN relaxation (6 atoms, 864 k-points, 5 steps): 11 s on 16 vCPUs (AMD EPYC).", "r²SCAN single point with band energies (6 atoms, 432 k-points, bands at 205 k-points): 15 s on 4 vCPUs (AMD EPYC).", "r²SCAN single point with density of states (6 atoms, 243 k-points, 1,944-point k-mesh for the density of states): 11 s on 4 vCPUs (AMD EPYC).", "r²SCAN+SOC single point with density of states (6 atoms, 243 k-points, 1,944-point k-mesh for the density of states): 15 s on 16 vCPUs (AMD EPYC).", "Together these used 13 vCPU-minutes."]}}